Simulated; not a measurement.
{"formula": "Ba4BiSn3O12", "space_group": "Im-3m", "property": "relaxed structure and formation energy", "method": {"name": "r²SCAN", "program": "dft", "known_error": "On oxides and halides in our tests, it missed measured formation enthalpies by 0.07 eV per atom and volumes by 1% on average. Its competing phases and elements may have used any of our builds. Put on one zero, their energies agreed within 0.13 meV per atom in nine of ten, but about one magnetic run in fifty ended in another state."}, "notes": ["A learned potential took the relaxation's first steps, and DFT finished it. No distortion of lower symmetry was looked for, except any that an order of spins or orbitals brings, so the crystal may be unstable against one.", "The values with spin–orbit coupling rest on a further run, with no atom moved. All the others leave it out. In our tests on four compounds of Pb, formation energies lay 0.12 eV per atom below measured enthalpies on average without the coupling, and 0.03 below with it.", "The hull is built from a list of measured and predicted phases of these elements, in the same method. Most of those were relaxed by a learned potential and then loosely by DFT, which in a few left the potential's cell as it was.", "Without spin–orbit coupling, which lowers free atoms of Tl, Pb, Bi and Po, the cohesive energy is too high.", "The states at the Fermi level are averaged over about 0.1 eV.", "A label such as O1 counts that element's sites, in the structure's order.", "The formation energy is relative to bcc Ba, rhombohedral Bi, grey Sn and O₂ molecules.", "Our list of phases has no other structure of this formula, so none was compared."], "caution": "Some of these results are doubtful; see the notes after them.", "structure": {"cell": {"a": 8.395}, "sites": [["Ba", "8c", 0.25, 0.25, 0.25], ["Bi", "2a", 0, 0, 0], ["Sn", "6b", 0, 0.5, 0.5], ["O", "12d", 0.25, 0, 0.5], ["O", "12e", 0.2578, 0, 0]], "relaxed_in": "r²SCAN", "before_relaxation": {"source": "a calculated one from the Alexandria database", "space_group": "Im-3m", "cell": {"a": 8.512}, "sites": [["Ba", "8c", 0.25, 0.25, 0.25], ["Bi", "2a", 0, 0, 0], ["Sn", "6b", 0, 0.5, 0.5], ["O", "12d", 0.25, 0, 0.5], ["O", "12e", 0.2579, 0, 0]]}}, "values": {"formation_energy_eV_per_atom": -2.319, "energy_above_hull_meV_per_atom": 27, "cohesive_energy_eV_per_atom": 5.03, "band_gap_eV": 0.0, "states_at_fermi_level_per_eV_per_atom": 0.14, "unenhanced_sommerfeld_coefficient_mJ_per_K2_per_mol_of_atoms": 0.34, "density_g_per_cm3": 7.33, "volume_Å3_per_atom": 14.79, "magnetic_order": "none", "formation_energy_with_spin_orbit_eV_per_atom": -2.29, "band_gap_with_spin_orbit_eV": 0.0, "states_at_fermi_level_with_spin_orbit_per_eV_per_atom": 0.14, "dimensions_of_bonding": 3, "is_polar": false, "nearest_neighbours_Å": {"Sn–O": 2.03, "Bi–O": 2.16, "Ba–O": 2.97}, "neighbours": {"Ba": "12 O at 2.97 Å [BaO₁₂ cuboctahedron]", "Bi": "6 O at 2.16 Å [BiO₆ octahedron]", "Sn": "6 O (2 at 2.03 and 4 at 2.10 Å) [SnO₆ octahedron]", "O1": "2 Sn at 2.10 Å (180° apart) and 4 Ba at 2.97 Å", "O2": "1 Sn at 2.03 Å, 1 Bi at 2.16 Å (Sn–O–Bi 180°) and 4 Ba at 2.97 Å"}, "shortest_distances_of_other_pairs_Å": {"Ba–Bi": 3.63, "Ba–Sn": 3.63}, "lowest_mixture_of_other_formulas": [{"formula": "BaSnO3", "space_group": "Pm-3m", "share_of_atoms": 0.75, "formation_energy_eV_per_atom": -2.463, "structure_is_from": "the Materials Project"}, {"formula": "BaBiO3", "space_group": "C2/m", "share_of_atoms": 0.25, "formation_energy_eV_per_atom": -1.995, "structure_is_from": "the Materials Project"}], "energy_above_that_mixture_meV_per_atom": 27}, "notes_on_the_results": {"notes": ["Through its 12 O, Ba shares faces with 6 Ba, 2 Bi and 6 Sn, and corners with 12 Ba. Through its 6 O, Bi shares faces with 8 Ba, and corners with 6 Sn. Through its 6 O, Sn shares faces with 8 Ba, and corners with 2 Bi and 4 Sn (Sn–O–Sn 180°).", "No moments survive from a start with parallel spins.", "Its Fermi level lies about 0.8 eV below a gap of about 2.0 eV, with 1 hole between them for every 20 atoms.", "By the formula's charges, its Bi has a partly filled s shell, so in the real crystal those ions may split into two valences and open a gap. In our tests BaBiO₃, SrBiO₃ and BiO₂ were metals with one Bi site, but had gaps in lower forms with two."]}, "run_times": {"relaxation_and_ground_state": ["The learned potential PET-MAD, first guess at the structure, which DFT may not use (20 atoms): 13 s on 4 vCPUs (AMD EPYC).", "r²SCAN single point, 4 runs (20 atoms): from 10 s (4×4×4 k-mesh, light settings) to 19 s (7×7×7 k-mesh) on 4 vCPUs (AMD EPYC), summing to 60 s.", "r²SCAN relaxation (20 atoms, 5×5×5 k-mesh, 5 steps): 9 s on 16 vCPUs (AMD EPYC).", "r²SCAN single point with band energies (20 atoms, 6×6×6 k-mesh, bands at 47 k-points): 9 s on 16 vCPUs (AMD EPYC).", "r²SCAN single point with density of states (20 atoms, 4×4×4 k-mesh, 8×8×8 k-mesh for the density of states): 23 s on 4 vCPUs (AMD EPYC).", "r²SCAN+SOC single point with density of states (20 atoms, 4×4×4 k-mesh, 8×8×8 k-mesh for the density of states): 16 s on 16 vCPUs (AMD EPYC).", "Together these used 15 vCPU-minutes."]}}